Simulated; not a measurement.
{"formula": "BaZrWO6", "space_group": "P-31c", "property": "Seebeck coefficient against doping and temperature", "of": {"carriers": "electrons"}, "method": {"name": "Boltzmann equation at a constant relaxation time, on HSE06's bands with spin–orbit coupling, as our own script fitted them to its levels and r²SCAN's", "program": "The DFT code and BoltzTraP2 26.3.1", "known_error": "In our only tests with gaps over 1 eV in r²SCAN, on three oxides and TiCoSb, whose gaps reach 2.2 eV, it fell short of all 14 measured coefficients, typically by a third. Our checks add no k-points between the lines that a note describes, so a value can occasionally be off by several times what they show, above all where many bands cross near an edge, as in a supercell."}, "notes": ["Each mass is that of one parabolic band with as many electrons and the same conductivity or Seebeck coefficient.", "The values without an axis are for grains of all orientations side by side.", "While one sign of carrier conducts, the coefficient depends on how the relaxation time changes with energy, and not on its length. The second set of values has scattering in proportion to the density of states, which in doped crystals missed measurements by more, nearly always falling short, and sometimes had the wrong sign.", "Doping only moves the Fermi level in the static crystal's bands, which is crude at 10²¹ per cm³. Phonon drag and polarons are left out, and whether the crystal can be so doped or so heated isn't calculated.", "The remaining notes are on the crystal's structure and ground state.", "In a wide-gap oxide of Ti, V, Nb, Ta, Mo or W, the gap in r²SCAN is typically 0 to 15% below the measured edge of absorption, by our tests."], "caution": "Some of these results are doubtful; see the notes after them.", "structure": {"cell": {"a": 5.416, "c": 11.268}, "sites": [["Ba", "2b", 0, 0, 0], ["Zr", "2c", "1/3", "2/3", 0.25], ["W", "2d", "2/3", "1/3", 0.25], ["O", "12i", 0.0226, 0.4018, 0.6517]], "relaxed_in": "r²SCAN", "starting_structure": "a calculated one from the Alexandria database"}, "values": {"net_doping_per_cm3": [1e+18, 1e+19, 1e+20, 1e+21], "seebeck_coefficient_microvolt_per_K": {"300 K": [-721, -523, -326, -132], "600 K": [-782, -583, -385, -187], "900 K": [-818, -619, -421, -222]}, "seebeck_coefficient_with_scattering_by_density_of_states_microvolt_per_K": {"300 K": [-657, -460, -266, -90], "600 K": [-747, -549, -351, -157], "900 K": [-801, -603, -405, -210]}, "seebeck_coefficient_by_axis_microvolt_per_K": {"a": {"300 K": [-720, -522, -324, -127], "600 K": [-774, -576, -377, -178], "900 K": [-811, -612, -414, -215]}, "c": {"300 K": [-725, -527, -331, -152], "600 K": [-805, -607, -408, null], "900 K": [null, null, null, null]}}, "conductivity_over_relaxation_time_1e18_per_ohm_m_s": {"300 K": [0.0058, 0.058, 0.57, 4.7], "600 K": [0.0031, 0.031, 0.3, 2.7], "900 K": [0.002, 0.02, 0.19, 1.8]}, "conductivity_over_relaxation_time_by_axis_1e18_per_ohm_m_s": {"a": {"300 K": [0.0068, 0.068, 0.67, 5.6], "600 K": [0.0035, 0.035, 0.35, 3.0], "900 K": [0.0022, 0.022, 0.21, 1.9]}, "c": {"300 K": [0.0037, 0.037, 0.36, 3.0], "600 K": [0.0022, 0.022, 0.22, null], "900 K": [null, null, null, null]}}, "fermi_level_above_the_conduction_band_bottom_eV": {"300 K": [-0.16, -0.1, -0.04, 0.04], "600 K": [-0.38, -0.26, -0.14, -0.01], "900 K": [-0.62, -0.44, -0.26, -0.08]}, "conductivity_mass_in_electron_masses": {"300 K": [4.9, 4.9, 5.0, 6.0], "600 K": [9.1, 9.2, 9.3, 11], "900 K": [14, 14, 14, 16]}, "seebeck_mass_in_electron_masses": {"300 K": [5.8, 5.8, 5.8, 5.1], "600 K": [4.7, 4.7, 4.6, 4.3], "900 K": [4.1, 4.1, 4.1, 3.9]}, "highest_power_factor_over_relaxation_time_1e10_W_per_m_K2_s": {"300 K": 9.4, "600 K": 9.3, "900 K": 8.8}, "doping_at_that_power_factor_per_cm3": {"300 K": 5e+20, "600 K": 9e+20, "900 K": 1e+21}, "seebeck_coefficient_at_that_power_factor_microvolt_per_K": {"300 K": -186, "600 K": -196, "900 K": -222}, "gap_of_these_bands_eV": 4.83}, "ground_state": {"method": "r²SCAN", "program": "dft", "energy_above_hull_meV_per_atom": 91, "magnetic_order": "none"}, "notes_on_the_results": {"notes": ["The bands are r²SCAN's, corrected by a fit to HSE06's own levels at 36 k-points. Near the edges the fit misses a point that is left out of it by about 2 meV, on average.", "The bands have a gap of 4.83 eV, against a gap of 3.76 eV in r²SCAN with spin–orbit coupling.", "Within 0.3 eV of their bottom, the conduction bands have minima at Γ (one valley), at a point near k = (0.67, −0.33, 0.28) (2 valleys, 0.01 eV higher), at L (3 valleys, 0.14 eV higher), at a point near k = (0.67, −0.33, 0.17) (2 valleys, 0.22 eV higher) and further off at other points. Here k is in the reciprocal axes of the conventional cell. Valleys with a barrier of under 15 meV between them count as one. Where two bands cross, the interpolation can make the crossing look like a valley.", "The sums count the calculated bands' states within 1.2 eV of the band edges, with BoltzTraP2's limit on the Fermi function's argument (fd._FD_XMAX) set to 60. For the second set, our script finds the mean squared velocity at each energy in bins of 0.005 meV, on up to eight randomly shifted k-meshes.", "BoltzTraP2 interpolated the bands from 109 k-points that symmetry leaves distinct, and misses further points near the edges by about 2 meV. The crystal's lattice planes lie up to 11.3 Å apart, so each k-point near a band edge was put on a line of 16 across the zone, at right angles to those planes. As a check, the sums were repeated with lines of half as many, and with a Fourier series that is smoother from one line to the next, each time with other random shifts. That changes the given tables of Seebeck coefficients and conductivities by 5% or less, with a coefficient's size taken as at least 86 μV/K and at most 500. Any that it changes by over 5%, or doesn't give, is null, as is an axis's coefficient wherever its conductivity is. So is any mass or power factor that rests on one, or itself changes by over 10%, or whose best doping isn't settled.", "The highest power factor is sought among the dopings of 10¹⁷ to 10²¹ per cm³ that give the coefficient the carriers' own sign, and leave the Fermi level within 0.5 eV of the gap. At 900 K it is still rising at one of those limits."]}, "run_times": {"this_property": ["r²SCAN+SOC single point with band energies, 4 runs (18 atoms, 48 k-points): from 6 s (bands at 6 k-points) to 55 s (bands at 38 k-points) on 16 vCPUs, summing to 85 s.", "Gaussian-process model of a hybrid's correction to the bands, 3 runs: 2 s each on 4 vCPUs (AMD EPYC), summing to 6 s.", "HSE06+SOC single point with band energies, 3 runs (18 atoms, 18 k-points, light settings): from 89 s to 3.7 min (both of those: bands at 9 k-points) on 16 vCPUs, summing to 7.1 min.", "r²SCAN+SOC single point with band energies (18 atoms, 48 k-points, bands at 81 k-points): 56 s on 16 vCPUs (Intel Xeon).", "BoltzTraP2, band interpolation and Boltzmann transport, 3 runs (18 atoms, 18 bands): from 26 s (57 irreducible k-points) to 33 s (109 irreducible k-points) on 4 vCPUs (AMD EPYC), summing to 88 s.", "BoltzTraP2, band interpolation and search for valleys (18 atoms, 18 bands, 34 irreducible k-points): 3 s on 4 vCPUs (AMD EPYC).", "Together these used 2.6 vCPU-hours."]}}